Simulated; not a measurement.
{"formula": "ZnAl2Se4", "space_group": "I-4", "property": "point defect", "of": {"defect": "Li on Zn's site"}, "method": {"name": "r²SCAN supercell at one k-point, searched from several starting structures in PBEsol, corrected for its size, and set against HSE06's band edges", "program": "VASP 6.6.1, with our DFT code for the band edges and the permittivity, and pydefect 0.10.1 for the correction", "known_error": "Twenty-four acceptors' levels were 0.26 eV from measured ones on average, and mostly too deep, and localised holes were up to 0.8 eV too deep; formation energies were 0.5 eV off for Schottky and Frenkel pairs, nearly all in halides, and a like calculation of neutral oxygen vacancies was 0.8 eV off."}, "notes": ["Charges from +1 to −1 were calculated, in a supercell of 56 atoms whose images lie 11.1 Å apart. There, at one mean-value k-point, away from Γ, VASP relaxed eight defect structures with PBEsol, and then, with r²SCAN, the best at each charge that the defect held. A relaxation stops, often at its first step in the second functional, once it is predicted to gain under 4 meV more in the first or 8 meV in the second, and that gain is counted. One that runs out of steps may have up to 50 meV left. The size correction (after Kumagai and Oba) uses a static permittivity of 8.3 to 8.4 by axis.", "The remaining notes are on the crystal's structure and ground state.", "The gap in r²SCAN is typically 20 to 30% too narrow, by our tests."], "caution": "Some of these results are doubtful; see the notes after them.", "structure": {"cell": {"a": 5.571, "c": 10.909}, "sites": [["Zn", "2a", 0, 0, 0], ["Al", "2b", 0, 0, 0.5], ["Al", "2c", 0, 0.5, 0.25], ["Se", "8g", 0.2385, 0.2511, 0.6313]], "relaxed_in": "r²SCAN", "starting_structure": "a measured one from the Crystallography Open Database"}, "values": {"host_band_gap_eV": 3.3, "stable_charges": [0, -1], "further_charges_may_be_stable": true, "transition_levels": [{"charges": "0/-1", "above_valence_band_eV": 0.76, "below_conduction_band_eV": 2.54, "kind": "hole localised at the defect"}], "formation_energy_with_fermi_level_at_valence_band_top_eV": {"0": 0.88, "-1": 1.64}, "formation_energy_with_fermi_level_in_mid_gap_eV": -0.01, "growth_for_these_energies": {"favours_the_defect": "most", "chemical_potentials_from_elements_at_0_K_eV": {"Li": -2.55, "Zn": -1.91}, "in_equilibrium_with": ["elemental Se", "solid Al₂Se₃ from the Materials Project", "solid LiAlSe₂ from the Materials Project"]}, "unpaired_electrons": {"0": 1, "-1": 0}, "capture_of_a_carrier": {"charge_before": 0, "captures": "electron", "zero_phonon_line_eV": 2.54, "relaxation_energy_eV": 0.57, "mean_phonon_energy_meV": 30, "huang_rhys_factor": 18.9, "classical_barrier_to_nonradiative_capture_eV": 1.71, "emission_peak_if_radiative_eV": 1.97, "emission_width_at_300_K_eV": 0.43}}, "ground_state": {"method": "r²SCAN", "program": "our DFT code", "energy_above_hull_meV_per_atom": 0, "magnetic_order": "none"}, "notes_on_the_results": {"notes": ["Aligned by the mean electrostatic potential, HSE06's valence-band top lies 0.33 eV below r²SCAN's, and its conduction-band bottom 0.10 eV above r²SCAN's, whose gap is 2.87 eV with the supercell's settings. Unless it is said below, a deep level stays put while those edges move, so its depth changes by that edge's shift.", "At the level (0/−1) the hole is localised on a pair of Se that were 4.05 Å apart. Its energy is taken from the orbital that it empties, in the distorted cell with that orbital filled, since r²SCAN would spread it out, and moves with the valence-band top from r²SCAN to HSE06. It isn't known whether the defect can turn positive, since no starting structure put a second hole into the first one's distortion.", "At a charge of −1, it has 4 Se at 2.52 Å, where Zn had 4 Se at 2.47 Å. At a charge of 0 the defect has the localised hole. It is shared by two Se, which close from 4.05 to 3.62 Å and hold 56% and 24% of its orbital.", "At a charge of 0 the defect can capture an electron from the conduction-band bottom, which frees 2.54 eV. The atoms then move, by 4.1 amu^½ Å in mass-weighted distance, and give 0.57 eV to phonons, so the emission peaks at 1.97 eV. Of that relaxation, 0.11 eV is the correction for the cell's size, mostly for the ions' polarisation beyond it. The motion and its forces are only those within the cell. By the forces that set off that motion, the phonons' mean energy is 30 meV, and so the Huang–Rhys factor is 19. That makes the band 0.31 eV wide at half its height in the cold, and 0.43 eV at 300 K. The two states' parabolas cross 1.7 eV up, which is the classical barrier to capture without light. Any error in HSE06's gap passes into these energies. Stiff modes rule the phonons' mean energy, so the Huang–Rhys factor is a lower bound. In our tests in GaN, this method's emission peaks were 0.15 to 0.9 eV too low.", "By this method a hole also traps itself in the perfect crystal, by 0.16 eV, so no more than the rest of its depth binds it to the defect.", "With the Fermi level less than 1.66 eV below the conduction-band bottom its energy is below zero, so it would form until it had pushed the Fermi level back.", "Only the nearest neighbours are listed, so longer bonds may be left out. HSE06 often makes so wide a gap too narrow, by a few tenths of an eV or, in the widest, by over 2 eV, so levels may lie further from one edge or both than is given, and one just inside the true gap may be missed. The edges' error also passes into the formation energies of charged states, and of those with a shallow or localised carrier.", "The remaining notes are on the crystal's structure and ground state.", "Only estimates put some other structures of this formula higher, so one may still be lower. They rest partly on a stored DFT result in our DFT code's r²SCAN+rVV10, shifted by a fit to the scale of our DFT code's r²SCAN, and partly on a structure that a learned potential relaxed, and DFT didn't."]}, "run_times": {"this_property": ["Our DFT code, r²SCAN single point (7 atoms, 4×4×4 k-mesh): 7 s on 4 vCPUs (Intel Xeon 6975P-C).", "Our DFT code, HSE06 single point with band energies (7 atoms, 4×4×4 k-mesh, bands at 2 k-points): 39 s on 16 vCPUs (Intel Xeon).", "Our DFT code, r²SCAN single point with band energies (7 atoms, 128 k-points, bands at 4 k-points): 8 s on 4 vCPUs (Intel Xeon 6975P-C).", "Our DFT code, r²SCAN DFPT Γ-point phonons, permittivity and Born charges with their ground state (7 atoms, 5×5×5 k-mesh, further k-points of its own for the field's response): 28 s on 16 vCPUs (AMD EPYC).", "pydefect, finite-size charge corrections, 11 runs: 2 to 4 s each on 4 vCPUs (AMD EPYC), summing to 29 s.", "Its runs, timed or not, include those on the perfect crystal, and any on an element, but not those behind its hull of competing phases."]}}